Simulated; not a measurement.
{"formula": "Mg4Au3", "space_group": "R-3m", "property": "electric field gradients and quadrupole couplings", "method": {"name": "r²SCAN", "program": "dft", "known_error": "In our tests on 74 crystals, 83 quadrupole couplings of various elements lay typically 10% from the measured ones, and within 25% four times in five, though small ones can be far off."}, "notes": ["Spin–orbit coupling is left out, which can move the gradients at and beside Au. In our tests it moved some heavy elements' by next to nothing, and Bi's in Bi₂Se₃ by over half."], "caution": "Some of these results are doubtful; see the notes after them.", "structure": {"cell": {"a": 4.584, "c": 22.065}, "sites": [["Mg", "6c", 0, 0, 0.1273], ["Mg", "6c", 0, 0, 0.3781], ["Au", "3a", 0, 0, 0], ["Au", "6c", 0, 0, 0.2505]], "relaxed_in": "r²SCAN", "starting_structure": "a calculated one from the Alexandria database"}, "values": {"sites": null}, "ground_state": {"method": "r²SCAN", "program": "dft", "energy_above_hull_meV_per_atom": 4, "magnetic_order": "none"}, "notes_on_the_results": {"notes": ["The gradients are for atoms at rest. Vzz is the tensor's principal value of largest size, in 10²¹ V/m², and η its asymmetry. C_Q is the size of eQVzz/h, for ¹⁹⁷Au, which has spin 3/2 and Q = +547 mb (Stone, IAEA, INDC(NDS)-0833, 2021). A site's number counts its element's sites in the structure's order. None is given as a value, since a gradient at Au didn't settle.", "The gradient at Au1 didn't settle, since its Vzz of about −0.06 changes by 0.21 on a coarser mesh of k-points.", "At Au2, Vzz = −1.76 along c (towards a neighbouring Mg) and η = 0, so ¹⁹⁷Au has C_Q = 23.2 MHz and its NQR line at 11.6 MHz. A coarser mesh of k-points changes it by 18%.", "By Löwdin's projections, Au2's d orbitals hold 9.84 electrons, and dxy + dx²−y² − (dxz + dyz)/2 − dz² is 0.00, with z along the axis of Vzz. These counts move charge from anions to cations, so they compare only between sites with like neighbours, and to about 0.03 electron. A positive imbalance makes Vzz more positive, but uneven p orbitals, which aren't counted, often outweigh it.", "Vzz at other sites: Mg1 −1.48, Mg2 +1.47.", "At another element's site that isn't called unsure, a coarser mesh of k-points may change the gradient by up to a quarter, or by 0.04 × 10²¹ V/m² where it is small."]}, "run_times": {"this_property": ["r²SCAN single point with electric field gradients (7 atoms, 2,916 k-points, 800 eV cutoff): 27 s on 16 vCPUs (AMD EPYC).", "r²SCAN single point with electric field gradients (7 atoms, 1,372 k-points, 800 eV cutoff): 47 s on 4 vCPUs (AMD EPYC).", "r²SCAN single point (7 atoms, 864 k-points): 20 s on 4 vCPUs (AMD EPYC).", "Together these used 12 vCPU-minutes."]}}